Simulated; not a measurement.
{"formula": "Ca3Ga3Ge3O14", "space_group": "P321", "property": "magnetic moments under pressure", "method": {"name": "r²SCAN, from cells of slightly less and more volume with the shape and atoms relaxed, at 0 K", "program": "dft", "known_error": "In our tests of r²SCAN on three strongly magnetic metals, the net moment's fall with pressure was within 12% of the measured one in two of them, but three times too small in YFe₂, and in 29 crystals whose d ln m/d ln V was 1 or more, another meta-GGA found no magnetic order in half, and typically differed by a factor of two in the rest."}, "notes": ["The remaining notes are on the crystal's structure and ground state.", "Without a U, r²SCAN can turn an insulating oxide or halide with moments into a metal.", "r²SCAN can give a metal moments that are too large, or that the real one lacks, and can choose the wrong order."], "caution": "The crystal's structure or ground state is in some doubt; see the notes after the results.", "structure": {"cell": {"a": 8.138, "c": 4.973}, "sites": [["Ca", "3e", 0.4197, 0, 0], ["Ga", "3f", 0.7572, 0, 0.5], ["Ge", "1a", 0, 0, 0], ["Ge", "2d", "1/3", "2/3", 0.4568], ["O", "2d", "1/3", "2/3", 0.802], ["O", "6g", 0.0782, 0.2138, 0.7708], ["O", "6g", 0.1476, 0.6839, 0.3026]], "relaxed_in": "r²SCAN", "starting_structure": "a calculated one from the Materials Project"}, "values": {"log_moment_slope_with_log_volume": null, "hydrostatic_bulk_modulus_GPa": 112}, "ground_state": {"method": "r²SCAN", "program": "dft", "energy_above_hull_meV_per_atom": 97, "magnetic_order": "ferromagnetic"}, "notes_on_the_results": {"notes": ["With 2% less and more volume (steps of 0.02 in ln V), and the shape and atoms relaxed, in the same magnetic order, the pressure changes by +2.34 and −2.15 GPa, which is a bulk modulus of 112 GPa. Each 1% of volume changes a by 0.40% and c by 0.21%.", "The moments are too weak for a slope, at 0.050 μB per atom. From the squeezed cell to the stretched one, the integral of the spin density's size is 0.050, 0.050 and 0.050 μB per atom.", "The remaining notes are on the crystal's structure and ground state.", "The ground state's Fermi level lies about 0.2 eV below a gap of about 3.9 eV, with 1 hole between them for every 23 atoms. A functional without exact exchange, or a high symmetry, can spread out a carrier that the real crystal traps."]}, "run_times": {"this_property": ["r²SCAN relaxation in a fixed cell, 5 runs (23 atoms, 288 k-points, spin-polarised): from 34 s (1 step) to 1.8 min (5 steps) on 16 vCPUs (AMD EPYC), summing to 5.1 min."]}}